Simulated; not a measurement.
{"formula": "W3Ir2N", "space_group": "P4_132", "property": "Mössbauer parameters", "of": {"nucleus": "193Ir"}, "method": {"name": "r²SCAN", "program": "dft", "known_error": "These runs use's own PAW data, which differ from the ground state's."}, "notes": ["Spin–orbit coupling is left out, which can move the gradients at and beside W and Ir. In our tests it moved some heavy elements' by next to nothing, and Bi's in Bi₂Se₃ by over half."], "values": {"sites": {"Ir": {"isomer_shift_mm_per_s": 0.81, "quadrupole_splitting_mm_per_s": 0.56, "Vzz_1e21_V_per_m2": 3.64, "asymmetry": 0, "Vzz_axis": "along ⟨111⟩"}}}, "structure": {"cell": {"a": 6.829}, "sites": [["W", "12d", 0.125, 0.1994, 0.4494], ["Ir", "8c", 0.056, 0.056, 0.056], ["N", "4a", 0.375, 0.375, 0.375]], "relaxed_in": "r²SCAN", "starting_structure": "a guess, made by putting other elements into a known structure and scaling its cell"}, "ground_state": {"method": "r²SCAN", "program": "dft", "energy_above_hull_meV_per_atom": 119, "magnetic_order": "none"}, "notes_on_the_results": {"notes": ["The parameters are for atoms at rest. Velocities are for the γ ray of 73 keV. The splitting has the sign of eQVzz, for the ground level's tabulated quadrupole moment Q of +751 mb (Stone, IAEA, INDC(NDS)-0833, 2021).", "By Löwdin's projections in the DFT code, Ir's d orbitals hold 7.86 electrons, and dxy + dx²−y² − (dxz + dyz)/2 − dz² is −0.02, with z along the axis of Vzz. These counts move charge from anions to cations, so they compare only between sites with like neighbours, and to about 0.03 electron. A positive imbalance makes Vzz more positive, but uneven p orbitals, which aren't counted, often outweigh it.", "The isomer shift is against Ir metal, from the density at the nucleus by a straight line that is fitted to the measured shifts of 7 sites. So few sites make the known error itself unsure, and five of them are complex ions, which we calculated in salts of our own choice."]}, "run_times": {"this_property": ["r²SCAN single point with electric field gradients (24 atoms, 686 k-points): 3.9 min on 4 vCPUs (Intel Xeon).", "r²SCAN single point with electric field gradients on a coarser k-mesh as a check (24 atoms, 250 k-points): 1.8 min on 4 vCPUs (Intel Xeon).", "r²SCAN single point (24 atoms, 250 k-points): 96 s on 4 vCPUs (Intel Xeon).", "Together these used 29 vCPU-minutes."]}}